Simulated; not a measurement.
{"formula": "Mn3C", "space_group": "Cmcm", "property": "electric field gradients and quadrupole couplings", "method": {"name": "r²SCAN", "program": "dft", "known_error": "In our tests on 74 crystals, none a known magnet or with a U, 83 quadrupole couplings lay typically 10% from the measured ones, but small ones can be far off, and in four salts with nearly degenerate d orbitals Fe's Mössbauer splittings were mostly 1.6 to 3 times too large."}, "notes": ["The gradients are for atoms at rest. Vzz is the tensor's principal value of largest size. A coupling is the size of eQVzz/h, for the isotope's tabulated quadrupole moment Q (Stone, IAEA, INDC(NDS)-0833, 2021). A site's number counts its element's sites in the structure's order.", "The remaining notes are on the crystal's structure and ground state.", "r²SCAN can give a metal moments that are too large, or that the real one lacks, and can choose the wrong order.", "r²SCAN's large moments on Mn made several metals' volumes over 5% too large in our tests."], "caution": "Some of these results are doubtful; see the notes after them.", "values": {"sites": {"Mn1": {"Vzz_1e21_V_per_m2": -2.0, "asymmetry": 0.52, "Vzz_axis": "along a", "isotope": "55Mn", "quadrupole_coupling_size_MHz": 16.0, "highest_NQR_line_MHz": 4.57}, "Mn2": {"Vzz_1e21_V_per_m2": 4.84, "asymmetry": 0.01, "isotope": "55Mn", "quadrupole_coupling_size_MHz": 38.6, "highest_NQR_line_MHz": 11.6}, "C": {"Vzz_1e21_V_per_m2": -1.03, "asymmetry": 0.57}}}, "structure": {"cell": {"a": 2.848, "b": 8.695, "c": 6.871}, "sites": [["Mn", "4c", 0, 0.0878, 0.25], ["Mn", "8f", 0, 0.3606, 0.0673], ["C", "4c", 0, 0.7589, 0.25]], "relaxed_in": "r²SCAN", "starting_structure": "a calculated one from the Alexandria database"}, "ground_state": {"method": "r²SCAN", "program": "dft", "energy_above_hull_meV_per_atom": 137, "magnetic_order": "ferrimagnetic"}, "notes_on_the_results": {"notes": ["By Löwdin's projections, Mn1's d orbitals hold 5.75 electrons, and dxy + dx²−y² − (dxz + dyz)/2 − dz² is +0.04, with z along the axis of Vzz; Mn2's d orbitals hold 5.78 electrons, and dxy + dx²−y² − (dxz + dyz)/2 − dz² is +0.08, with z along the axis of Vzz. These counts move charge from anions to cations, so they compare only between sites with like neighbours, and to about 0.03 electron. A positive imbalance makes Vzz more positive, but uneven p orbitals, which aren't counted, often outweigh it.", "At C, a coarser mesh of k-points may change the gradient by up to a quarter, or by 0.04 × 10²¹ V/m² where it is small.", "The gradients are those of the magnetic state, whose order, uneven filling of the orbitals or slight distortion can give a site a gradient or an asymmetry that the structure's symmetry forbids. Where it makes a site's atoms differ, the largest is given. Vzz runs from −0.88 to +4.84 at Mn2. An NQR line leaves out the hyperfine field of that order, which would split it.", "The remaining notes are on the crystal's structure and ground state.", "Another structure of this formula, one built by analogy with a form of Fe₃C, in space group P6_322, lies 69 meV per atom below the crystal.", "Another structure of this formula, one from the Materials Project in space group Pnma, lies 40 meV per atom below the crystal.", "A non-collinear magnetic order, of which none was calculated, is likely to be lower.", "In its magnetic order, a distortion shifts atoms by up to 0.07 Å, which is averaged out in the structure that is given."]}, "run_times": {"this_property": ["r²SCAN single point with electric field gradients, 2 runs (8 atoms, spin-polarised): 80 s (2,304 k-points) and 3.0 min (4,704 k-points) on 16 vCPUs (AMD EPYC).", "r²SCAN single point (8 atoms, 960 k-points, spin-polarised): 47 s on 16 vCPUs (AMD EPYC).", "Together these used 82 vCPU-minutes."]}}